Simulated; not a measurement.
{"formula": "Li2MoO3(TeO3)", "space_group": "P2_1/c", "property": "the gap and the moments in a hybrid functional", "method": {"name": "a hybrid functional, starting from the crystal as relaxed in r²SCAN", "program": "dft", "settings": {"hybrid": "r2SCAN0"}, "run_in": "r²SCAN0", "as_run": ["The DFT code calculated the crystal as relaxed in r²SCAN, with no atom moved, in r²SCAN0, which has 25% exact exchange at every range, with the rest of exchange and correlation from r²SCAN."], "in_general": "Bands and any moments are made self-consistent in the hybrid from the ground state's magnetic order, with atoms held and without spin–orbit coupling. The less a crystal screens, the more exact exchange it needs. In our tests against 125 nonmagnetic solids' measured gaps, HSE06 was mostly nearer where PBE0 gave under 5 eV, which averaged 0.5 too wide. PBE0 was nearer above. Beyond 6.5 eV both fell short. The DFT code gives the levels and the moments, and our own scripts find the band edges among them."}, "notes": ["The DFT code calculated the crystal as relaxed in r²SCAN, with no atom moved, in r²SCAN0, which has 25% exact exchange at every range, with the rest of exchange and correlation from r²SCAN."], "structure": {"cell": {"a": 5.378, "b": 13.071, "c": 8.437, "beta": 124.49}, "sites": [["Li", "4e", 0.0335, 0.0685, 0.2348], ["Li", "4e", 0.2606, 0.1458, 0.0169], ["Mo", "4e", 0.4736, 0.0892, 0.7545], ["Te", "4e", 0.1845, 0.7081, 0.9351], ["O", "4e", 0.1661, 0.055, 0.7675], ["O", "4e", 0.1943, 0.691, 0.71], ["O", "4e", 0.2179, 0.2495, 0.6908], ["O", "4e", 0.3025, 0.0209, 0.1627], ["O", "4e", 0.3107, 0.091, 0.5078], ["O", "4e", 0.3329, 0.6553, 0.4652]], "relaxed_in": "r²SCAN", "starting_structure": "a measured one from the Crystallography Open Database"}, "values": {"band_gap_by_r²SCAN0_in_eV": 5.22}, "notes_on_the_results": {"notes": ["Band gap (r²SCAN0): 5.22 eV, indirect, from Γ to a point near k = (0.07, 0.06, 0.43). The least direct gap is 5.32 eV, at Γ. r²SCAN's own gap is 3.36 eV, and its least direct gap is 3.46 eV. Here k is in the reciprocal axes of the conventional cell."]}, "run_times": {"this_calculation": ["r²SCAN0 single point with band energies (40 atoms, 12 k-points, bands at 7 k-points): 59 s on 16 vCPUs (AMD EPYC)."]}}